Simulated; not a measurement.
{"formula": "La2FeC4", "space_group": "Ibam", "property": "plasma frequency and Fermi velocity", "method": {"name": "r²SCAN", "program": "The DFT code and BoltzTraP2 26.3.1", "known_error": "In our tests on 28 metals, its plasma frequencies missed the measured ones by 13% in the median and were mostly too high, most of all in the magnets Fe and FeSn, at 1.7 and 2.6 times the measured."}, "notes": ["BoltzTraP2 interpolated the bands from 407 irreducible k-points. The sums over the Fermi surface are at 300 K, without spin–orbit coupling. The plasma frequency is Drude's, unscreened. All electrons are taken to have one mean free path λ, which isn't calculated. Correlations that make electrons heavier are left out.", "These are the figures of the magnetic order that is given, and can change much with that order.", "The remaining notes are on the crystal's structure and ground state.", "r²SCAN puts the magnetic metals Cr, Fe and Co too low in energy beside many of their compounds, so one that has been made can seem unstable, most of all where that element is among its competing phases.", "r²SCAN can give a metal moments that are too large, or that the real one lacks, and can choose the wrong order."], "values": {"plasma_frequency_eV": 1.88, "rms_fermi_velocity_1e5_m_per_s": 2.32, "resistivity_times_mean_free_path_1e-16_ohm_m2": 34.0, "lowest_plasma_frequency_eV": 1.1, "highest_plasma_frequency_eV": 2.73, "resistivity_times_mean_free_path_along_best_axis_1e-16_ohm_m2": 17.5, "resistivity_times_mean_free_path_along_worst_axis_1e-16_ohm_m2": 88.2}, "structure": {"cell": {"a": 7.622, "b": 10.551, "c": 5.314}, "sites": [["La", "8j", 0.1677, 0.3554, 0], ["Fe", "4a", 0, 0, 0.25], ["C", "8j", 0.1624, 0.0795, 0], ["C", "8j", 0.1683, 0.6176, 0]], "relaxed_in": "r²SCAN", "starting_structure": "a calculated one, made by putting other elements into a structure from the Materials Project or the Crystallography Open Database and relaxing it with the learned potential PET-OMat"}, "ground_state": {"method": "r²SCAN", "program": "dft", "energy_above_hull_meV_per_atom": 60, "magnetic_order": "antiferromagnetic"}, "notes_on_the_results": {"notes": ["The plasma frequency is 2.73 eV along a, 1.42 along c and 1.10 along b, with a root mean square of 1.88. On their own k-mesh, these sums have 0.38 states per eV and atom at the Fermi level.", "The resistivity times λ is 17.5 × 10⁻¹⁶ Ω m² along a, 50.4 along c and 88.2 along b, with a harmonic mean of 34.0."]}, "run_times": {"this_property": ["r²SCAN single point with band energies, 5 runs (14 atoms, 576 k-points, spin-polarised): from 38 s (bands at 71 k-points) to 90 s (bands at 320 k-points) on 16 vCPUs (AMD EPYC), summing to 5.5 min.", "BoltzTraP2, band interpolation and Boltzmann transport, 3 runs (14 atoms, 10 bands): from 5 s (71 irreducible k-points) to 7 s (407 irreducible k-points) on 4 vCPUs (Intel Xeon), summing to 18 s.", "Together these used 88 vCPU-minutes."]}}